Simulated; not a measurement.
{"formula": "Li2CdPuCl8", "space_group": "P2/m", "property": "Bader charges", "method": {"name": "r²SCAN+U (U = 1 eV on Pu), with Bader's analysis of the density", "program": "our DFT code", "known_error": "In our tests on over 100 crystals, our DFT code's and VASP's mean charges of an element differed by 0.01 e in the median, and by about 0.3 e at most, in perchlorates, where our DFT code's match a calculation with all the electrons."}, "notes": ["Sites are numbered by element in the order of the structure's list, and are given only where an element's atoms differ by 0.05 e or more.", "A Bader charge is not an oxidation state: in a salt it's usually smaller, and in an alloy it also counts how the atoms share the space.", "Our own script averages the atoms' charges, and gives any maximum of the density on a bond between two like atoms of a non-metal or metalloid to those atoms.", "The values leave out spin–orbit coupling.", "The remaining notes are on the crystal's structure and ground state.", "r²SCAN+U can choose the wrong magnetic order, or give one to a crystal that really has none."], "caution": "The crystal's structure or ground state is in some doubt; see the notes after the results.", "structure": {"cell": {"a": 6.033, "b": 7.934, "c": 6.235, "beta": 93.94}, "sites": [["Li", "2i", 0, 0.2235, 0], ["Cd", "1g", 0.5, 0, 0.5], ["Pu", "1h", 0.5, 0.5, 0.5], ["Cl", "2m", 0.2207, 0, 0.1807], ["Cl", "2n", 0.217, 0.5, 0.1708], ["Cl", "4o", 0.2761, 0.2577, 0.6749]], "relaxed_in": "r²SCAN+U (U = 1 eV on Pu)", "starting_structure": "a calculated one from the Alexandria database"}, "values": {"mean_charges_e": {"Li": 0.92, "Cd": 1.24, "Pu": 2.31, "Cl": -0.67}, "charges_of_unlike_sites_e": {"Cl1": -0.75, "Cl2": -0.67, "Cl3": -0.64}, "mean_basin_volumes_Å3": {"Li": 4.0, "Cd": 16.2, "Pu": 18.0, "Cl": 31.9}}, "ground_state": {"method": "r²SCAN+U", "program": "our DFT code", "energy_above_hull_meV_per_atom": 32, "magnetic_order": "ferromagnetic", "kind_of_order_is_decided_in_this_method": false}, "notes_on_the_results": {"notes": ["The remaining notes are on the crystal's structure and ground state.", "The ground state's moments on plutonium are the spins alone, without the orbital moments that spin–orbit coupling brings. The real moments on plutonium, and their order, may be quite different, or they may vanish.", "The magnetic order is undecided, since the lowest states are too close to rank with confidence.", "The gap depends on the order: in r²SCAN+U and on the same k-points, another state, with opposed spins and no net moment, has a gap that is 0.06 eV wider.", "An order of the f orbitals strains the crystal by up to 0.5% and shifts atoms by up to 0.07 Å, which is averaged out in the structure that is given."]}, "run_times": {"this_property": ["Our DFT code, r²SCAN+U single point with Bader charges (12 atoms, 144 k-points, spin-polarised): 39 s on 16 vCPUs (Intel Xeon)."]}}